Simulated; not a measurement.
{"formula": "CaGa2P2", "space_group": "P6_3/mmc", "property": "point defect", "of": {"defect": "interstitial H"}, "method": {"name": "HSE06 supercell at one k-point, with the atoms held where r²SCAN left them after a search in PBEsol, and corrected for its size", "program": "VASP 6.6.1, with our DFT code for the band gap and the permittivities, our DFT code for the step to the valence-band top, and pydefect 0.10.1 for the correction", "known_error": "Hydrogen's levels were 0.09 eV from measured ones on average in eight semiconductors. Any check of this hybrid's levels against measurement, here or in the notes, used r²SCAN's step from the supercell's highest filled level to the valence-band top. None was repeated with the hybrid's own step, which is used here. That step is calculated in our DFT code, and is taken to be the same in VASP."}, "notes": ["Charges from +1 to −1 were calculated, in a supercell of 70 atoms whose images lie 10.2 Å apart. There, at one mean-value k-point, away from Γ, VASP relaxed twelve defect structures with PBEsol, and then, with r²SCAN, the best at each charge that the defect held. A relaxation stops, often at its first step in the second functional, once it is predicted to gain under 4 meV more in the first or 8 meV in the second, and that gain is counted. One that runs out of steps may have up to 50 meV left. The size correction (after Kumagai and Oba) uses a static permittivity of 15.1 to 18.1 by axis.", "Only its likeliest places were calculated, so a lower one may have been missed. Only the nearest neighbours are listed, so longer bonds may be left out.", "A shallow level's depth isn't the hybrid's own, since the model takes its mass and permittivity from the study in r²SCAN."], "caution": "The crystal's structure or ground state is in some doubt; see the notes after the results.", "values": {"host_band_gap_eV": 0.76, "stable_charges": [0, -1], "transition_levels": [{"charges": "0/-1", "above_valence_band_eV": 0.01, "below_conduction_band_eV": 0.75, "kind": "shallow acceptor"}]}, "structure": {"cell": {"a": 3.84, "c": 16.398}, "sites": [["Ca", "2a", 0, 0, 0], ["Ga", "4f", "1/3", "2/3", 0.1754], ["P", "4f", "1/3", "2/3", 0.6155]], "relaxed_in": "r²SCAN", "starting_structure": "a calculated one from the Materials Project"}, "ground_state": {"method": "r²SCAN", "program": "our DFT code", "energy_above_hull_meV_per_atom": 0, "magnetic_order": "none"}, "notes_on_the_results": {"notes": ["VASP then ran HSE06 on four of the defect's structures and on the perfect cell, with the atoms held. Those are the states that were stable in r²SCAN or might become so, and the hybrid hasn't tested any other charge. The valence-band top is the perfect cell's highest level, moved by HSE06's own step from its k-point to the true top, and the gap of 0.8 eV is HSE06's by our DFT code. The step from the perfect cell's highest filled level to the valence-band top is 0.97 eV, by two HSE06 runs in our DFT code on r²SCAN's structures: the perfect supercell at its one k-point, and the crystal's own cell on a k-mesh. Having only one k-point shifts that level, usually downwards through the exact exchange, and counting the step from it cancels that error.", "As the Fermi level rises through the gap, the defect's charge goes from 0 to −1. (0/−1) is shallow: no deeper state of its hole was found, and a hydrogen-like model with a calculated band mass of 0.2 free-electron masses binds it by roughly 0.01 eV. No positive state was found to be stable in the gap (though +1 misses by only 0.02 eV).", "Counting from the valence-band top, the study from r²SCAN's energies, in the same gap, has (0/−1) shallow, about 0.01 eV from the valence-band top by a hydrogen-like model.", "At a charge of −1, it has 3 Ca at 2.12 Å and 1 Ga at 2.24 Å.", "In r²SCAN the lowest state at a charge of −1 came from the proton's own structure, and lies 0.21 eV below the best from the other starting structures.", "The remaining notes are on the crystal's structure and ground state.", "In r²SCAN, a gap as narrow as this crystal's is often half the real one, or less."]}, "run_times": {"this_property": ["Our DFT code, r²SCAN single point (10 atoms, 72 k-points): 7 s on 4 vCPUs (Intel Xeon Platinum 8488C).", "Our DFT code, HSE06 single point with band energies (10 atoms, 98 k-points, bands at 1 k-point): 38 s on 16 vCPUs (Intel Xeon).", "Our DFT code, r²SCAN single point with band energies (10 atoms, 128 k-points, bands at 4 k-points): 11 s on 4 vCPUs (Intel Xeon Platinum 8259CL).", "Our DFT code, r²SCAN DFPT Γ-point phonons, permittivity and Born charges with their ground state (10 atoms, 128 k-points, 784-point k-mesh for the density and further k-points of its own for the field's response): 45 s on 16 vCPUs (AMD EPYC).", "pydefect, finite-size charge corrections, 16 runs: 2 to 3 s each on 4 vCPUs, summing to 35 s.", "Our DFT code, HSE06 single point of the perfect supercell for the step to the valence-band top (70 atoms, 1 k-point): 23 s on 16 vCPUs (Intel Xeon).", "Our DFT code, HSE06 single point with band edges for the step to the valence-band top (10 atoms, 128 k-points): 19 s on 16 vCPUs (Intel Xeon).", "Its runs, timed or not, include those on the perfect crystal, and the semilocal search for the defect's structures."]}}